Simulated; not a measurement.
{"formula": "Ge5Si11", "space_group": "P1", "property": "Raman spectrum", "method": {"name": "harmonic modes at Γ, from force constants, Born charges and Raman tensors by perturbation theory in r²SCAN, with Placzek's formula for a powder's areas at 532 nm and 300 K, off resonance", "program": "The DFT code, with our own scripts for the modes, their symmetries and their areas", "known_error": "In our tests on 40 insulators, half of 110 measured Raman lines were met within 1.4%, and nine in ten within 7%; the line of largest area was the one that is measured strongest in 8 of 10 crystals (whose spectra we took from memory), and no efficiency was set against a measured one."}, "notes": ["Strongest means of largest area. Widths aren't calculated, and a narrow line may stand taller.", "Only a few kinds of bond are examined in naming a mode's motion, so it may also stretch others.", "Polar modes are given at their transverse frequencies, with only the Raman area that is scattered within about 15 cm⁻¹ of those. Their longitudinal and oblique waves scatter at other frequencies, and are left out of the lines, the total and the shares.", "Stability away from Γ wasn't calculated."], "caution": "Some of these results are doubtful; see the notes after them.", "values": {"lines_allowed_by_symmetry": 93, "strongest_line_cm-1": 497, "strongest_line_percent_of_area": 11, "strongest_line_efficiency_1e-9_per_cm_per_sr": 1100, "total_efficiency_1e-9_per_cm_per_sr": 11000, "lines": [{"frequency_cm-1": 85, "symmetry": "A", "area_percent_of_strongest": "<1", "kinetic_energy_and_motion": "Ge 80%, Si 20%"}, {"frequency_cm-1": 88, "symmetry": "A", "area_percent_of_strongest": "<1", "kinetic_energy_and_motion": "Ge 76%, Si 24%"}, {"frequency_cm-1": 90, "symmetry": "A", "area_percent_of_strongest": "<1", "kinetic_energy_and_motion": "Ge 76%, Si 24%"}, {"frequency_cm-1": 95, "symmetry": "A", "area_percent_of_strongest": "<1", "kinetic_energy_and_motion": "Ge 67%, Si 33%"}, {"frequency_cm-1": 100, "symmetry": "A", "area_percent_of_strongest": 1, "kinetic_energy_and_motion": "Ge 70%, Si 30%"}, {"frequency_cm-1": 103, "symmetry": "A", "area_percent_of_strongest": "<1", "kinetic_energy_and_motion": "Ge 59%, Si 41%"}, {"frequency_cm-1": 106, "symmetry": "A", "area_percent_of_strongest": "<1", "kinetic_energy_and_motion": "Ge 69%, Si 31%"}, {"frequency_cm-1": 108, "symmetry": "A", "area_percent_of_strongest": "<1", "kinetic_energy_and_motion": "Ge 66%, Si 34%"}, {"frequency_cm-1": 115, "symmetry": "A", "area_percent_of_strongest": "<1", "kinetic_energy_and_motion": "Ge 64%, Si 36%"}, {"frequency_cm-1": 117, "symmetry": "A", "area_percent_of_strongest": "<1", "kinetic_energy_and_motion": "Ge 69%, Si 31%"}, {"frequency_cm-1": 120, "symmetry": "A", "area_percent_of_strongest": "<1", "kinetic_energy_and_motion": "Ge 60%, Si 40%"}, {"frequency_cm-1": 124, "symmetry": "A", "area_percent_of_strongest": 2, "kinetic_energy_and_motion": "Ge 66%, Si 34%"}, {"frequency_cm-1": 125, "symmetry": "A", "area_percent_of_strongest": 3, "kinetic_energy_and_motion": "Ge 70%, Si 30%"}, {"frequency_cm-1": 128, "symmetry": "A", "area_percent_of_strongest": "<1", "kinetic_energy_and_motion": "Ge 60%, Si 40%"}, {"frequency_cm-1": 131, "symmetry": "A", "area_percent_of_strongest": 5, "kinetic_energy_and_motion": "Ge 62%, Si 38%"}, {"frequency_cm-1": 132, "symmetry": "A", "area_percent_of_strongest": 1, "kinetic_energy_and_motion": "Ge 70%, Si 30%"}, {"frequency_cm-1": 141, "symmetry": "A", "area_percent_of_strongest": 1, "kinetic_energy_and_motion": "Ge 62%, Si 38%"}, {"frequency_cm-1": 144, "symmetry": "A", "area_percent_of_strongest": 1, "kinetic_energy_and_motion": "Ge 53%, Si 47%"}, {"frequency_cm-1": 147, "symmetry": "A", "area_percent_of_strongest": "<1", "kinetic_energy_and_motion": "Si 64%, Ge 36%"}, {"frequency_cm-1": 150, "symmetry": "A", "area_percent_of_strongest": "<1", "kinetic_energy_and_motion": "Ge 54%, Si 46%"}, {"frequency_cm-1": 157, "symmetry": "A", "area_percent_of_strongest": "<1", "kinetic_energy_and_motion": "Ge 64%, Si 36%"}, {"frequency_cm-1": 160, "symmetry": "A", "area_percent_of_strongest": "<1", "kinetic_energy_and_motion": "Si 59%, Ge 41%"}, {"frequency_cm-1": 165, "symmetry": "A", "area_percent_of_strongest": "<1", "kinetic_energy_and_motion": "Si 68%, Ge 32%"}, {"frequency_cm-1": 171, "symmetry": "A", "area_percent_of_strongest": "<1", "kinetic_energy_and_motion": "Si 61%, Ge 39%"}, {"frequency_cm-1": 179, "symmetry": "A", "area_percent_of_strongest": "<1", "kinetic_energy_and_motion": "Si 78%, Ge 22%"}, {"frequency_cm-1": 181, "symmetry": "A", "area_percent_of_strongest": "<1", "kinetic_energy_and_motion": "Si 82%, Ge 18%"}, {"frequency_cm-1": 184, "symmetry": "A", "area_percent_of_strongest": "<1", "kinetic_energy_and_motion": "Si 80%, Ge 20%"}, {"frequency_cm-1": 187, "symmetry": "A", "area_percent_of_strongest": "<1", "kinetic_energy_and_motion": "Si 62%, Ge 38%"}, {"frequency_cm-1": 189, "symmetry": "A", "area_percent_of_strongest": 6, "kinetic_energy_and_motion": "Si 81%, Ge 19%"}, {"frequency_cm-1": 198, "symmetry": "A", "area_percent_of_strongest": 4, "kinetic_energy_and_motion": "Si 83%, Ge 17%"}, {"frequency_cm-1": 199, "symmetry": "A", "area_percent_of_strongest": 23, "kinetic_energy_and_motion": "Si 66%, Ge 34%"}, {"frequency_cm-1": 205, "symmetry": "A", "area_percent_of_strongest": 15, "kinetic_energy_and_motion": "Ge 50%, Si 50%"}, {"frequency_cm-1": 213, "symmetry": "A", "area_percent_of_strongest": 5, "kinetic_energy_and_motion": "Si 55%, Ge 45%"}, {"frequency_cm-1": 224, "symmetry": "A", "area_percent_of_strongest": 3, "kinetic_energy_and_motion": "Si 58%, Ge 42%"}, {"frequency_cm-1": 241, "symmetry": "A", "area_percent_of_strongest": 5, "kinetic_energy_and_motion": "Si 60%, Ge 40%"}, {"frequency_cm-1": 246, "symmetry": "A", "area_percent_of_strongest": 19, "kinetic_energy_and_motion": "Ge 67%, Si 33%"}, {"frequency_cm-1": 248, "symmetry": "A", "area_percent_of_strongest": 2, "kinetic_energy_and_motion": "Ge 72%, Si 28%"}, {"frequency_cm-1": 255, "symmetry": "A", "area_percent_of_strongest": 9, "kinetic_energy_and_motion": "Ge 52%, Si 48%"}, {"frequency_cm-1": 260, "symmetry": "A", "area_percent_of_strongest": 11, "kinetic_energy_and_motion": "Ge 71%, Si 29%"}, {"frequency_cm-1": 263, "symmetry": "A", "area_percent_of_strongest": 11, "kinetic_energy_and_motion": "Ge 51%, Si 49%"}, {"frequency_cm-1": 269, "symmetry": "A", "area_percent_of_strongest": 7, "kinetic_energy_and_motion": "Si 65%, Ge 35%"}, {"frequency_cm-1": 274, "symmetry": "A", "area_percent_of_strongest": 11, "kinetic_energy_and_motion": "Ge 69%, Si 31%"}, {"frequency_cm-1": 280, "symmetry": "A", "area_percent_of_strongest": 3, "kinetic_energy_and_motion": "Si 63%, Ge 37%"}, {"frequency_cm-1": 284, "symmetry": "A", "area_percent_of_strongest": 20, "kinetic_energy_and_motion": "Ge 67%, Si 33%"}, {"frequency_cm-1": 289, "symmetry": "A", "area_percent_of_strongest": 7, "kinetic_energy_and_motion": "Si 70%, Ge 30%"}, {"frequency_cm-1": 294, "symmetry": "A", "area_percent_of_strongest": "<1", "kinetic_energy_and_motion": "Si 73%, Ge 27%"}, {"frequency_cm-1": 299, "symmetry": "A", "area_percent_of_strongest": "<1", "kinetic_energy_and_motion": "Si 74%, Ge 26%"}, {"frequency_cm-1": 303, "symmetry": "A", "area_percent_of_strongest": 3, "kinetic_energy_and_motion": "Si 67%, Ge 33%"}, {"frequency_cm-1": 324, "symmetry": "A", "area_percent_of_strongest": 4, "kinetic_energy_and_motion": "Si 80%, Ge 20%; stretches Ge–Si"}, {"frequency_cm-1": 327, "symmetry": "A", "area_percent_of_strongest": 3, "kinetic_energy_and_motion": "Si 84%, Ge 16%; stretches Ge–Si"}, {"frequency_cm-1": 333, "symmetry": "A", "area_percent_of_strongest": 8, "kinetic_energy_and_motion": "Si 79%, Ge 21%; stretches Ge–Si"}, {"frequency_cm-1": 338, "symmetry": "A", "area_percent_of_strongest": 1, "kinetic_energy_and_motion": "Si 82%, Ge 18%; stretches Ge–Si"}, {"frequency_cm-1": 346, "symmetry": "A", "area_percent_of_strongest": 11, "kinetic_energy_and_motion": "Si 84%, Ge 16%; stretches Ge–Si"}, {"frequency_cm-1": 358, "symmetry": "A", "area_percent_of_strongest": 11, "kinetic_energy_and_motion": "Si 86%; stretches Ge–Si"}, {"frequency_cm-1": 370, "symmetry": "A", "area_percent_of_strongest": 24, "kinetic_energy_and_motion": "Si 88%; stretches Ge–Si"}, {"frequency_cm-1": 372, "symmetry": "A", "area_percent_of_strongest": 8, "kinetic_energy_and_motion": "Si 84%, Ge 16%; stretches Ge–Si"}, {"frequency_cm-1": 376, "symmetry": "A", "area_percent_of_strongest": 8, "kinetic_energy_and_motion": "Si 92%; stretches Ge–Si"}, {"frequency_cm-1": 379, "symmetry": "A", "area_percent_of_strongest": 12, "kinetic_energy_and_motion": "Si 86%; stretches Ge–Si"}, {"frequency_cm-1": 384, "symmetry": "A", "area_percent_of_strongest": 12, "kinetic_energy_and_motion": "Si 81%, Ge 19%; stretches Ge–Si"}, {"frequency_cm-1": 387, "symmetry": "A", "area_percent_of_strongest": 14, "kinetic_energy_and_motion": "Si 82%, Ge 18%; stretches Ge–Si"}, {"frequency_cm-1": 387, "symmetry": "A", "area_percent_of_strongest": 5, "kinetic_energy_and_motion": "Si 84%, Ge 16%; stretches Ge–Si"}, {"frequency_cm-1": 390, "symmetry": "A", "area_percent_of_strongest": 4, "kinetic_energy_and_motion": "Si 81%, Ge 19%; stretches Ge–Si"}, {"frequency_cm-1": 392, "symmetry": "A", "area_percent_of_strongest": 8, "kinetic_energy_and_motion": "Si 79%, Ge 21%; stretches Ge–Si"}, {"frequency_cm-1": 395, "symmetry": "A", "area_percent_of_strongest": 23, "kinetic_energy_and_motion": "Si 80%, Ge 20%; stretches Ge–Si"}, {"frequency_cm-1": 395, "symmetry": "A", "area_percent_of_strongest": 13, "kinetic_energy_and_motion": "Si 85%, Ge 15%; stretches Ge–Si"}, {"frequency_cm-1": 402, "symmetry": "A", "area_percent_of_strongest": 35, "kinetic_energy_and_motion": "Si 80%, Ge 20%; stretches Ge–Si"}, {"frequency_cm-1": 405, "symmetry": "A", "area_percent_of_strongest": 21, "kinetic_energy_and_motion": "Si 83%, Ge 17%; stretches Ge–Si"}, {"frequency_cm-1": 407, "symmetry": "A", "area_percent_of_strongest": 12, "kinetic_energy_and_motion": "Si 88%; stretches Ge–Si"}, {"frequency_cm-1": 414, "symmetry": "A", "area_percent_of_strongest": 15, "kinetic_energy_and_motion": "Si 91%; stretches Ge–Si and Si–Si"}, {"frequency_cm-1": 415, "symmetry": "A", "area_percent_of_strongest": 9, "kinetic_energy_and_motion": "Si 92%; stretches Ge–Si and Si–Si"}, {"frequency_cm-1": 422, "symmetry": "A", "area_percent_of_strongest": 24, "kinetic_energy_and_motion": "Si 91%; stretches Ge–Si"}, {"frequency_cm-1": 429, "symmetry": "A", "area_percent_of_strongest": 10, "kinetic_energy_and_motion": "Si 93%; stretches Ge–Si and Si–Si"}, {"frequency_cm-1": 436, "symmetry": "A", "area_percent_of_strongest": 5, "kinetic_energy_and_motion": "Si 97%; stretches Si–Si"}, {"frequency_cm-1": 438, "symmetry": "A", "area_percent_of_strongest": 15, "kinetic_energy_and_motion": "Si 97%; stretches Si–Si"}, {"frequency_cm-1": 444, "symmetry": "A", "area_percent_of_strongest": 11, "kinetic_energy_and_motion": "Si 97%; stretches Si–Si"}, {"frequency_cm-1": 452, "symmetry": "A", "area_percent_of_strongest": 2, "kinetic_energy_and_motion": "Si 99%; stretches Si–Si"}, {"frequency_cm-1": 453, "symmetry": "A", "area_percent_of_strongest": 25, "kinetic_energy_and_motion": "Si 97%; stretches Si–Si"}, {"frequency_cm-1": 454, "symmetry": "A", "area_percent_of_strongest": 5, "kinetic_energy_and_motion": "Si 98%; stretches Si–Si"}, {"frequency_cm-1": 459, "symmetry": "A", "area_percent_of_strongest": 5, "kinetic_energy_and_motion": "Si 99%; stretches Si–Si"}, {"frequency_cm-1": 463, "symmetry": "A", "area_percent_of_strongest": 28, "kinetic_energy_and_motion": "Si 98%; stretches Si–Si"}, {"frequency_cm-1": 465, "symmetry": "A", "area_percent_of_strongest": 4, "kinetic_energy_and_motion": "Si 99%; stretches Si–Si"}, {"frequency_cm-1": 467, "symmetry": "A", "area_percent_of_strongest": 15, "kinetic_energy_and_motion": "Si 99%; stretches Si–Si"}, {"frequency_cm-1": 470, "symmetry": "A", "area_percent_of_strongest": 2, "kinetic_energy_and_motion": "Si 100%; stretches Si–Si"}, {"frequency_cm-1": 471, "symmetry": "A", "area_percent_of_strongest": 1, "kinetic_energy_and_motion": "Si 100%; stretches Si–Si"}, {"frequency_cm-1": 472, "symmetry": "A", "area_percent_of_strongest": 6, "kinetic_energy_and_motion": "Si 100%; stretches Si–Si"}, {"frequency_cm-1": 476, "symmetry": "A", "area_percent_of_strongest": 11, "kinetic_energy_and_motion": "Si 99%; stretches Si–Si"}, {"frequency_cm-1": 478, "symmetry": "A", "area_percent_of_strongest": 2, "kinetic_energy_and_motion": "Si 99%; stretches Si–Si"}, {"frequency_cm-1": 480, "symmetry": "A", "area_percent_of_strongest": 5, "kinetic_energy_and_motion": "Si 100%; stretches Si–Si"}, {"frequency_cm-1": 482, "symmetry": "A", "area_percent_of_strongest": 13, "kinetic_energy_and_motion": "Si 100%; stretches Si–Si"}, {"frequency_cm-1": 483, "symmetry": "A", "area_percent_of_strongest": 3, "kinetic_energy_and_motion": "Si 100%; stretches Si–Si"}, {"frequency_cm-1": 493, "symmetry": "A", "area_percent_of_strongest": 96, "kinetic_energy_and_motion": "Si 99%; stretches Si–Si"}, {"frequency_cm-1": 497, "symmetry": "A", "area_percent_of_strongest": 100, "kinetic_energy_and_motion": "Si 99%; stretches Si–Si"}, {"frequency_cm-1": 499, "symmetry": "A", "area_percent_of_strongest": 95, "kinetic_energy_and_motion": "Si 99%; stretches Si–Si"}], "optical_modes_by_where_symmetry_allows_them": {"Raman and infrared": "93A"}, "mean_electronic_permittivity": 12.61}, "structure": {"cell": {"a": 6.746, "b": 10.303, "c": 10.304, "alpha": 81.78, "beta": 83.73, "gamma": 70.9}, "sites": [["Ge", "1a", 0, 0, 0], ["Ge", "1a", 0.0012, 0.2508, 0.2502], ["Ge", "1a", 0.0026, 0.8747, 0.3741], ["Ge", "1a", 0.3693, 0.6746, 0.7389], ["Ge", "1a", 0.3714, 0.4253, 0.4812], ["Ge", "1a", 0.3719, 0.0438, 0.6136], ["Ge", "1a", 0.4946, 0.4347, 0.6924], ["Ge", "1a", 0.5025, 0.1852, 0.4356], ["Ge", "1a", 0.8723, 0.7317, 0.5513], ["Ge", "1a", 0.8784, 0.3564, 0.674], ["Si", "1a", 0.0007, 0.6251, 0.1264], ["Si", "1a", 0.0001, 0.375, 0.8794], ["Si", "1a", 0.3711, 0.2931, 0.8656], ["Si", "1a", 0.3738, 0.547, 0.1103], ["Si", "1a", 0.3793, 0.17, 0.2312], ["Si", "1a", 0.3799, 0.7965, 0.3584], ["Si", "1a", 0.379, 0.9192, 0.9876], ["Si", "1a", 0.4967, 0.8105, 0.562], ["Si", "1a", 0.4994, 0.3132, 0.0637], ["Si", "1a", 0.4984, 0.0608, 0.8182], ["Si", "1a", 0.5018, 0.9369, 0.188], ["Si", "1a", 0.502, 0.5654, 0.3093], ["Si", "1a", 0.5016, 0.6868, 0.9424], ["Si", "1a", 0.8707, 0.2367, 0.0467], ["Si", "1a", 0.8692, 0.9836, 0.7971], ["Si", "1a", 0.8729, 0.8577, 0.1716], ["Si", "1a", 0.8732, 0.4874, 0.2966], ["Si", "1a", 0.874, 0.608, 0.9261], ["Si", "1a", 0.878, 0.1089, 0.4239], ["Si", "1a", 0.9922, 0.7503, 0.7564], ["Si", "1a", 0.9958, 0.4991, 0.4983], ["Si", "1a", 0.9956, 0.1209, 0.6269]], "relaxed_in": "r²SCAN", "starting_structure": "a calculated one from the Open Quantum Materials Database"}, "ground_state": {"method": "r²SCAN", "program": "dft", "energy_above_hull_meV_per_atom": 7, "magnetic_order": "none"}, "notes_on_the_results": {"notes": ["The line at 493 cm⁻¹ is 96% as strong as the strongest, so a small error could make them change places.", "In the vibration at 497 cm⁻¹, with the largest move of an atom taken as 0.1 Å, the first-order changes of length include −0.13 to +0.19 Å for Si–Si (2.35 to 2.38 Å long, and changing most at 2.36) and −0.03 to +0.03 Å for Ge–Si (2.39 to 2.41 Å long, and changing most at 2.41).", "With a least direct gap of only 1.07 eV in r²SCAN, the Raman strengths are rough, and in our test a gap of 1.2 eV gave ZnO the wrong strongest line. They grow fast as a gap narrows, so any error in the gap shows in them, and a laser of 2.33 eV that is near the real gap, or above it, gives other strengths, by resonance.", "The remaining notes are on the crystal's structure and ground state.", "At its size, the gap in r²SCAN is typically 20 to 40% too narrow, by our tests, and can be under half the real one."]}, "run_times": {"this_property": ["r²SCAN DFPT Γ-point phonons, permittivity and Born charges with their ground state (32 atoms, 40 k-points, 105-point k-mesh for the density and further k-points of its own for the field's response): 24 min on 16 vCPUs (AMD EPYC).", "r²SCAN DFPT Raman tensors and χ⁽²⁾ with their ground state (32 atoms, 36 k-points, 96-point k-mesh for the density and further k-points of its own for the field's response): 43 min on 16 vCPUs (AMD EPYC).", "Together these used 18 vCPU-hours."]}}